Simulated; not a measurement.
{"formula": "C16H15CdClN2O2S", "space_group": "P-1", "property": "band gap under pressure", "method": {"name": "r²SCAN+rVV10, from cells of slightly less and more volume with the shape and atoms relaxed, at 0 K", "program": "dft", "known_error": "In our tests of r²SCAN on nine mostly stiff crystals without moments, the gap's dE/d ln V was on average 1.0 eV from the measured one and its dE/dP 7 meV per GPa, though a soft crystal's error per GPa can be many times that."}, "notes": ["Its molecules, chains or layers are only weakly bound to one another, so the modulus, and any slope per GPa, is rough.", "The remaining notes are on the crystal's structure and ground state.", "The gap in r²SCAN+rVV10 is typically 20 to 30% too narrow, by our tests."], "values": {"gap_slope_with_pressure_meV_per_GPa": -109, "gap_slope_with_log_volume_eV": 1.34, "least_direct_gap_slope_with_log_volume_eV": 1.1, "hydrostatic_bulk_modulus_GPa": 12.3}, "structure": {"cell": {"a": 9.041, "b": 9.139, "c": 10.596, "alpha": 72.44, "beta": 78.63, "gamma": 83.79}, "sites": [["N", "2i", 0.143, 0.1251, 0.4588], ["N", "2i", 0.2141, 0.0309, 0.0307], ["H", "2i", 0.0141, 0.7173, 0.3321], ["H", "2i", 0.0375, 0.2197, 0.1371], ["H", "2i", 0.1351, 0.5784, -0.0282], ["H", "2i", 0.1786, 0.3979, 0.2128], ["H", "2i", 0.1634, 0.0827, 0.774], ["H", "2i", 0.1736, 0.4927, 0.3365], ["H", "2i", 0.2176, 0.0239, 0.1292], ["H", "2i", 0.3108, 0.5358, 0.188], ["H", "2i", 0.2666, 0.3158, 0.5892], ["H", "2i", 0.3154, 0.9308, 0.8824], ["H", "2i", 0.3795, 0.4787, 0.5145], ["H", "2i", 0.3177, 0.4581, 0.7321], ["H", "2i", 0.3297, 0.4591, 0.9625], ["H", "2i", 0.3964, 0.3284, 0.4361], ["H", "2i", 0.4999, 0.2725, 0.0953], ["Cd", "2i", 0.3243, 0.9387, 0.4573], ["C", "2i", -0.0018, 0.27, 0.7706], ["C", "2i", 0.027, 0.1921, 0.4416], ["C", "2i", 0.0269, 0.2343, 0.0336], ["C", "2i", 0.0714, 0.6524, 0.0284], ["C", "2i", 0.0871, 0.6312, 0.1615], ["C", "2i", 0.0983, 0.1563, 0.8306], ["C", "2i", 0.1138, 0.1395, 0.9627], ["C", "2i", 0.1929, 0.5079, 0.2285], ["C", "2i", 0.3097, 0.9323, 0.9852], ["C", "2i", 0.3761, 0.3551, 0.5315], ["C", "2i", 0.3965, 0.3784, 0.7872], ["C", "2i", 0.4014, 0.3777, 0.9194], ["C", "2i", 0.4064, 0.829, 0.0644], ["C", "2i", 0.4053, 0.8278, 0.2001], ["C", "2i", 0.4901, 0.2786, 0.7287], ["C", "2i", 0.4965, 0.2752, 0.993], ["O", "2i", 0.3142, 0.9189, 0.2552], ["O", "2i", 0.4949, 0.2731, 0.6006], ["S", "2i", 0.1311, 0.7088, 0.5833], ["Cl", "2i", 0.44, 0.8855, 0.6659]], "relaxed_in": "r²SCAN+rVV10", "starting_structure": "a measured one from the Crystallography Open Database"}, "ground_state": {"method": "r²SCAN+rVV10", "program": "dft", "energy_above_hull_meV_per_atom": 221, "band_gap_eV": 1.93, "magnetic_order": "none"}, "notes_on_the_results": {"notes": ["With 2% less and more volume (steps of 0.02 in ln V), and the shape and atoms relaxed, the pressure changes by +0.27 and −0.22 GPa, which is a bulk modulus of 12.3 GPa. Each 1% of volume changes a by 0.14%, b by 0.65% and c by 0.20%, and the angles too.", "The r²SCAN+rVV10 gap changes by −28 meV when squeezed and by +26 meV when stretched, so dE/d ln V is 1.34 eV and dE/dP is −109.2 meV per GPa.", "The least direct gap changes by −23 meV when squeezed and by +21 meV when stretched, so its dE/d ln V is 1.10 eV and its dE/dP is −89.8 meV per GPa.", "The remaining notes are on the crystal's structure and ground state.", "Its volume ends 6% smaller and its cell's b ends 6% shorter than in the measured structure from which it began. The calculation leaves out thermal and zero-point expansion."]}, "run_times": {"this_property": ["r²SCAN+rVV10 relaxation in a fixed cell, 11 runs (76 atoms, 48 k-points): from 29 s (1 step) to 5.3 min (12 steps) on 16 vCPUs, summing to 28 min.", "r²SCAN+rVV10 single point with band energies, 3 runs (76 atoms, 18 k-points, bands at 65 k-points): 22 to 50 s each on 16 vCPUs, summing to 1.7 min.", "Together these used 7.9 vCPU-hours."]}}